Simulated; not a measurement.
{"formula": "Ca2Pt6Si3", "space_group": "P-62m", "property": "Bader charges", "method": {"name": "r²SCAN, with Bader's analysis of the density", "program": "our DFT code", "known_error": "In our tests on over 100 crystals, our DFT code's and VASP's mean charges of an element differed by 0.01 e in the median, and by about 0.3 e at most, in perchlorates, where our DFT code's match a calculation with all the electrons."}, "notes": ["Sites are numbered by element in the order of the structure's list, and are given only where an element's atoms differ by 0.05 e or more.", "A Bader charge is not an oxidation state: in a salt it's usually smaller, and in an alloy it also counts how the atoms share the space.", "Our own script averages the atoms' charges, and gives any maximum of the density on a bond between two like atoms of a non-metal or metalloid to those atoms.", "Electrons between the atoms, as in an electride, count as an atom's unless the density has a maximum there.", "The values leave out spin–orbit coupling."], "values": {"mean_charges_e": {"Ca": 1.44, "Pt": -1.12, "Si": 1.28}, "charges_of_unlike_sites_e": {"Pt1": -1.02, "Pt2": -1.22}, "mean_basin_volumes_Å3": {"Ca": 12.3, "Pt": 22.7, "Si": 10.7}}, "structure": {"cell": {"a": 7.314, "c": 4.167}, "sites": [["Ca", "2c", "1/3", "2/3", 0], ["Pt", "3f", 0.2169, 0, 0], ["Pt", "3g", 0.6896, 0, 0.5], ["Si", "3g", 0.3708, 0, 0.5]], "relaxed_in": "r²SCAN", "starting_structure": "a calculated one from the Alexandria database"}, "ground_state": {"method": "r²SCAN", "program": "our DFT code", "energy_above_hull_meV_per_atom": 71, "magnetic_order": "none"}, "run_times": {"this_property": ["Our DFT code, r²SCAN single point with Bader charges (11 atoms, 588 k-points): 49 s on 4 vCPUs (AMD EPYC)."]}}